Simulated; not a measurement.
{"formula": "Fe10GaAl5", "space_group": "I422", "property": "plasma frequency and Fermi velocity", "method": {"name": "r²SCAN", "program": "The DFT code and BoltzTraP2 26.3.1", "known_error": "In our tests on 28 metals, its plasma frequencies missed the measured ones by 13% in the median and were mostly too high, most of all in the magnets Fe and FeSn, at 1.7 and 2.6 times the measured."}, "notes": ["BoltzTraP2 interpolated the bands from 692 irreducible k-points. The sums over the Fermi surface are at 300 K, without spin–orbit coupling. The plasma frequency is Drude's, unscreened. All electrons are taken to have one mean free path λ, which isn't calculated. Correlations that make electrons heavier are left out.", "These are the figures of the magnetic order that is given, and can change much with that order.", "The remaining notes are on the crystal's structure and ground state.", "r²SCAN puts the magnetic metals Cr, Fe and Co too low in energy beside many of their compounds, so one that has been made can seem unstable, most of all where that element is among its competing phases.", "r²SCAN can give a metal moments that are too large, or that the real one lacks, and can choose the wrong order."], "caution": "The crystal's structure or ground state is in some doubt; see the notes after the results.", "structure": {"cell": {"a": 9.306, "c": 4.665}, "sites": [["Fe", "4c", 0, 0.5, 0], ["Fe", "16k", 0.0706, 0.236, 0.2481], ["Ga", "2a", 0, 0, 0], ["Al", "2b", 0, 0, 0.5], ["Al", "8j", 0.1722, 0.6722, 0.25]], "relaxed_in": "r²SCAN", "starting_structure": "a calculated one from the Alexandria database"}, "values": {"plasma_frequency_eV": 2.82, "rms_fermi_velocity_1e5_m_per_s": 2.95, "resistivity_times_mean_free_path_1e-16_ohm_m2": 22.1, "lowest_plasma_frequency_eV": 2.54, "highest_plasma_frequency_eV": 3.32, "resistivity_times_mean_free_path_along_best_axis_1e-16_ohm_m2": 17.9, "resistivity_times_mean_free_path_along_worst_axis_1e-16_ohm_m2": 25.0, "spin_polarisation_of_current_percent": 54}, "ground_state": {"method": "r²SCAN", "program": "dft", "energy_above_hull_meV_per_atom": 133, "magnetic_order": "ferromagnetic", "kind_of_order_is_decided_in_this_method": false}, "notes_on_the_results": {"notes": ["The plasma frequency is 2.54 eV in the ab plane and 3.32 along c, with a root mean square of 2.82.", "The resistivity times λ is 25.0 × 10⁻¹⁶ Ω m² in the ab plane and 17.9 along c, with a harmonic mean of 22.1.", "The mean plasma frequency is 2.48 eV for the majority spin and 1.36 eV for the minority spin, which add in squares. In these sums the two spins have 0.15 and 0.29 states per eV and atom, with root-mean-square velocities of 4.45 and 1.74 × 10⁵ m/s. With one relaxation time, the current's spin polarisation is 54%, in favour of the majority spin.", "The remaining notes are on the crystal's structure and ground state.", "The magnetic order is undecided, since the lowest states are too close to rank with confidence."]}, "run_times": {"this_property": ["r²SCAN single point with band energies, 8 runs (16 atoms, 648 k-points, spin-polarised): from 31 s (bands at 46 k-points) to 1.9 min (bands at 320 k-points) on 16 vCPUs (AMD EPYC), summing to 9.8 min.", "BoltzTraP2, band interpolation and Boltzmann transport, 4 runs (16 atoms, 17 bands): from 7 s (46 irreducible k-points) to 12 s (692 irreducible k-points) on 4 vCPUs (AMD EPYC), summing to 35 s.", "Together these used 2.7 vCPU-hours."]}}